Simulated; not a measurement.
{"formula": "LiGaV4O8", "space_group": "I-4", "property": "altermagnetism and spin splitting", "method": {"name": "r²SCAN+U (U = 1 eV on V)", "program": "dft", "known_error": "Its classing of a given order agreed with a second analysis for all 137 antiferromagnets in our tests, so it is as sure as the calculated order and structure."}, "notes": ["The remaining notes are on the crystal's structure and ground state.", "In our tests on oxides, the gap in r²SCAN with a U missed measured ones by 0.5 eV on average, and was about as often too wide as too narrow.", "r²SCAN+U can choose the wrong magnetic order, or give one to a crystal that really has none.", "With a U, an order of the d orbitals can distort a crystal far more than it really does."], "values": {"is_altermagnet": false, "largest_spin_moment_within_a_sphere_μB": 1.45, "best_other_order_less_best_altermagnet_meV_per_magnetic_atom": -2.4}, "structure": {"cell": {"a": 5.921, "c": 8.261}, "sites": [["Li", "2a", 0, 0, 0], ["Ga", "2c", 0, 0.5, 0.25], ["V", "8g", 0.0002, 0.2564, 0.6296], ["O", "8g", 0.0054, 0.2408, 0.3806], ["O", "8g", 0.009, 0.7306, 0.8646]], "relaxed_in": "r²SCAN+U (U = 1 eV on V)", "starting_structure": "a guess, made by putting other elements into another crystal's structure, and relaxing or resizing it with learned potentials"}, "ground_state": {"method": "r²SCAN+U", "program": "dft", "energy_above_hull_meV_per_atom": 3, "magnetic_order": "antiferromagnetic"}, "notes_on_the_results": {"notes": ["In the calculated order, spins are parallel out to 2.83 Å, and opposed in all of the V–V pairs at 2.87 Å and in all at 2.88 Å. The real crystal's pattern can be another.", "It isn't an altermagnet, since a translation takes one spin's atoms to the other's, which makes the two spins' bands the same at every k-point. Of the orders that were searched, the best altermagnet lies 2.4 meV per V higher. That compares the best order of each sort on the structure and k-points of the search's rougher runs, and so leaves out what each gains by relaxing.", "The remaining notes are on the crystal's structure and ground state.", "The crystal's relaxation began in space group F-43m with 14 atoms in the primitive cell, and didn't keep that symmetry."]}}